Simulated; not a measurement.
{"formula": "KFeCl4", "space_group": "Pnna", "property": "magnetic ordering temperature, exchange couplings and magnons", "method": {"name": "r²SCAN+U+rVV10 (U = 2.5 eV on Fe) fit to collinear orders' energies, with a classical Monte Carlo", "program": "The DFT code and UppASD 6.0.2", "known_error": "On oxides and fluorides with a U it was mostly too low, and came within a quarter of the measured ordering temperature for 7 of 9 in our first test but only 1 of 11 in a second, where it gave 0.1 to 2 times the measured one, and it was far too high for a ferromagnetic iodide."}, "notes": ["These values belong to the calculated collinear order, which may well not be the real one, and another order would have others.", "The couplings are from the energies of collinear orders, with the relaxed crystal held. 15 runs were made, in cells of up to 48 atoms. The k-meshes have 8 to 16 points.", "The model leaves out anisotropy, which can hold a collinear order against a small gain.", "The Curie–Weiss temperature is much rougher than an ordering temperature, and can have the wrong sign where couplings compete.", "A coupling's neighbours are the number of such pairs that an atom of its first site has, on average.", "With the same couplings, quantum spins S would have mean-field and Curie–Weiss temperatures (S + 1)/S times as large as these classical ones.", "With a U the couplings and magnons may still be too strong. Classical spins order too low, which can hide that in the temperature.", "The remaining notes are on the crystal's structure and ground state.", "In our tests on five chlorides and bromides, the gap in r²SCAN with a U was up to 1.5 eV too narrow.", "r²SCAN+U+rVV10 can choose the wrong magnetic order, or give one to a crystal that really has none."], "caution": "Some of these results are doubtful; see the notes after them.", "structure": {"cell": {"a": 7.296, "b": 9.642, "c": 9.531}, "sites": [["K", "4d", 0.1787, 0.25, 0.25], ["Fe", "4c", 0.25, 0, 0.6838], ["Cl", "8e", 0.0086, 0.0455, 0.8165], ["Cl", "8e", 0.1675, 0.679, 0.9468]], "relaxed_in": "r²SCAN+U+rVV10 (U = 2.5 eV on Fe)", "starting_structure": "a calculated one from the Materials Project"}, "values": {"neel_temperature_K": null, "mean_field_temperature_K": null, "curie_weiss_temperature_K": -19, "model_keeps_the_order": false, "magnon_bandwidth_meV": null, "mean_spins_with_what_they_induce_μB": {"Fe": 5.0}, "chief_couplings": [{"pair": "Fe–Fe", "distance_Å": 4.98, "neighbours": 2, "spins": "parallel", "J_meV": 0.18}, {"pair": "Fe–Fe", "distance_Å": 5.06, "neighbours": 2, "spins": "opposed", "J_meV": 0.02}, {"pair": "Fe–Fe", "distance_Å": 7.05, "neighbours": 2, "spins": "opposed", "J_meV": -0.51}, {"pair": "Fe–Fe", "distance_Å": 7.3, "neighbours": 2, "spins": "parallel", "J_meV": -0.52}, {"pair": "Fe–Fe", "distance_Å": 7.7, "neighbours": 4, "spins": "opposed", "J_meV": -0.8}, {"pair": "Fe–Fe", "distance_Å": 7.7, "neighbours": 4, "spins": "opposed", "J_meV": -0.03}, {"pair": "Fe–Fe", "distance_Å": 8.84, "neighbours": 4, "spins": "parallel", "J_meV": -0.01}]}, "ground_state": {"method": "r²SCAN+U+rVV10", "program": "dft", "energy_above_hull_meV_per_atom": 0, "magnetic_order": "antiferromagnetic"}, "notes_on_the_results": {"notes": ["They are fitted to E = −Σ J e·e over pairs of unit vectors, so a positive J favours parallel spins. There are 7 couplings, out to 8.8 Å, which take in those of longer bonds. The fit misses the energies by 0.02 meV per spin, where those energies span 4.6 meV per spin. One of the orders lies 0.28 meV per spin below the calculated order.", "All of one atom's couplings add up to: Fe +3.55 meV. In such a sum each counts as positive where it favours this order. In the model, parallel spins lie 4.3 meV per spin above this order, with the structure held.", "Cooled in UppASD, the model ends in a spiral or canted state, 0.29 meV per spin below this order. That gain is 14.1% of the cooled state's energy. In that state the Fe–Fe pairs at 7.30 Å that are parallel in this order have a mean cosine of −1.00, and the Fe–Fe pairs at 7.70 Å that are opposed in this order have a mean cosine of 0.00.", "In a classical Monte Carlo (UppASD) the cooled state orders at 11 K, against 16 K in mean field. Since that state isn't the collinear order that was calculated, neither of its temperatures is given as a value.", "The remaining notes are on the crystal's structure and ground state.", "The crystal's relaxation began in space group P2_1 with 24 atoms in the primitive cell, and ended within 0.03 Å of the higher symmetry of space group Pnna."]}, "run_times": {"this_property": ["r²SCAN+U+rVV10 single point, 15 runs (spin-polarised): from 15 s (24 atoms, 16 k-points) to 39 s (48 atoms, 8 k-points) on 16 vCPUs, summing to 5.7 min.", "UppASD, classical Heisenberg Monte Carlo temperature scan with the model's ground state (4 spins and 40 couplings per cell, supercells of some thousands of spins): 78 s on 16 vCPUs (AMD EPYC).", "Together these used 1.9 vCPU-hours."]}}